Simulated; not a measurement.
{"formula": "CuCr2WO8", "space_group": "Cmmm", "property": "Bader charges", "method": {"name": "r²SCAN+U (U = 3 eV on Cu, 1 eV on Cr and 3 eV on W), with Bader's analysis of the density", "program": "our DFT code", "known_error": "In our tests on over 100 crystals, our DFT code's and VASP's mean charges of an element differed by 0.01 e in the median, and by about 0.3 e at most, in perchlorates, where our DFT code's match a calculation with all the electrons."}, "notes": ["Sites are numbered by element in the order of the structure's list, and are given only where an element's atoms differ by 0.05 e or more.", "A Bader charge is not an oxidation state: in a salt it's usually smaller, and in an alloy it also counts how the atoms share the space.", "Our own script averages the atoms' charges, and gives any maximum of the density on a bond between two like atoms of a non-metal or metalloid to those atoms.", "Electrons between the atoms, as in an electride, count as an atom's unless the density has a maximum there.", "The values leave out spin–orbit coupling.", "The remaining notes are on the crystal's structure and ground state.", "r²SCAN+U can choose the wrong magnetic order, or give one to a crystal that really has none."], "caution": "The crystal's structure or ground state is in some doubt; see the notes after the results.", "values": {"mean_charges_e": {"Cu": 1.33, "Cr": 2.06, "W": 3.23, "O": -1.09}, "charges_of_unlike_sites_e": {"O1": -0.94, "O2": -1.17, "O3": -1.12}, "mean_basin_volumes_Å3": {"Cu": 8.4, "Cr": 7.0, "W": 8.4, "O": 11.5}}, "structure": {"cell": {"a": 6.506, "b": 6.439, "c": 5.859}, "sites": [["Cu", "2a", 0, 0, 0], ["Cr", "4l", 0, 0.5, 0.241], ["W", "2d", 0, 0, 0.5], ["O", "4g", 0.3185, 0, 0], ["O", "4h", 0.3007, 0, 0.5], ["O", "8n", 0, 0.2014, 0.2637]], "relaxed_in": "r²SCAN+U (U = 3 eV on Cu, 1 eV on Cr and 3 eV on W)", "starting_structure": "a calculated one from the Alexandria database"}, "ground_state": {"method": "r²SCAN+U", "program": "our DFT code", "energy_above_hull_meV_per_atom": 73, "magnetic_order": "ferrimagnetic"}, "notes_on_the_results": {"notes": ["The remaining notes are on the crystal's structure and ground state.", "The crystal comes out as a metal with its U, which suits insulators: a U favours moments, and an order of charges or orbitals that would open a gap can be missed."]}, "run_times": {"this_property": ["Our DFT code, r²SCAN+U single point with Bader charges (12 atoms, 768 k-points, spin-polarised): 32 s on 16 vCPUs (AMD EPYC)."]}}